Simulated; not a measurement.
{"formula": "Li", "space_group": "Im-3m", "property": "sound speeds, the Debye temperature, and rough estimates of the thermal conductivity", "method": {"name": "Christoffel's equation for sound, starting from the crystal as relaxed in SCAN", "program": "VASP 6.6.1", "run_in": "SCAN", "by_quantity": ["Debye temperature, longitudinal speed of sound, transverse speed of sound: SCAN, from the elastic constants"], "in_general": "The elastic constants, from strained cells in the ground state's own method, give the speeds and the Debye temperature. Cahill's model gives the conductivity of a glass, and Slack's formula a rough one for the crystal, with no scattering calculated and the anharmonicity guessed from Poisson's ratio. In our test on 51 measured crystals, with r²SCAN's elastic constants, Slack's was typically off by a factor of 2.6, either way. The ground state's own program gives the stresses. Our own scripts fit the elastic constants to them, and apply the published formulas.", "as_run": ["VASP left the PAW compensation charge out of the functional (LNOAUGXC), except in each run's rough start in PBEsol."]}, "structure": {"cell": {"a": 3.469}, "sites": [["Li", "2a", 0, 0, 0]], "relaxed_in": "SCAN", "starting_structure": "a measured one from the Crystallography Open Database"}, "values": {"longitudinal_sound_speed_of_a_polycrystal_in_km/s": 5.83, "shear_sound_speed_of_a_polycrystal_in_km/s": 2.73, "Debye_mean_of_the_sound_speeds_in_km/s": 2.59, "highest_sound_speed_in_any_direction_in_km/s": 7.15, "lowest_sound_speed_in_any_direction_in_km/s": 0.99, "acoustic_impedance_of_a_polycrystal_in_MRayl": 3.2, "Debye_temperature_from_the_elastic_constants_in_K": 280, "least_lattice_thermal_conductivity_at_300_K_by_Cahill's_model_in_W/(m_K)": 0.74, "lattice_thermal_conductivity_at_300_K_by_Slack's_formula_in_W/(m_K)": null}, "notes_on_the_results": {"notes": ["Sound, from the elastic constants by VASP's SCAN: in a polycrystal 5.83 km/s lengthwise and 2.73 in shear, from a bulk modulus of 13.2 GPa, a shear modulus of 4.1 GPa and a density of 0.55 g/cm³. Its acoustic impedance is 3.2 MRayl.", "The three waves' speeds in km/s are 5.04, 4.51 and 4.51 along a. Over all directions they range from 0.99 to 7.15.", "Debye temperature: 280 K, from a mean speed of 2.59 km/s, which is over the single crystal's directions and weights the slowest waves most.", "Cahill's model gives 0.74 W/(m K) at 300 K for the conductivity that its lattice would have as a glass, which is roughly the least that it could have.", "In SCAN it is a metal, whose electrons carry and scatter heat, so Slack's estimate is left out.", "VASP left the PAW compensation charge out of the functional (LNOAUGXC), except in each run's rough start in PBEsol. The crystal was first relaxed again with that setting, which made its volume 0.7% larger. This calculation doesn't test the error that LNOAUGXC itself brings.", "Each strained cell's stress is from a further run on its relaxed atoms, which was restarted until that stress changed by under 0.004 GPa."]}, "run_times": {"this_calculation": ["VASP, SCAN single point for the elastic constants, 3 runs (1 atom): from 16 s (6×6×6 k-mesh, light settings) to 11 min (27×27×27 k-mesh, restarted until its stress was steady) on 4 vCPUs, summing to 21 min.", "The learned potential PET-OMat, finite-difference Hessian to precondition DFT's relaxation for the elastic constants, 5 runs (1 atom): 2 to 15 s each on 4 vCPUs, summing to 41 s.", "VASP, SCAN relaxation for the elastic constants, 3 runs (1 atom, 3 steps): from 76 s (13×13×13 k-mesh) to 2.2 min (18×18×18 k-mesh) on 4 vCPUs, summing to 5.2 min.", "VASP, SCAN relaxation in a fixed cell for the elastic constants, 2 runs (1 atom, 27×27×27 k-mesh, 1 step): 5.2 to 5.6 min each on 4 vCPUs (Intel Xeon).", "Together these used 2.5 vCPU-hours."]}}